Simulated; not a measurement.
{"formula": "La2Ir3Sb4", "space_group": "Pnma", "property": "surface energy and work function", "of": {"face": "(1 0 0)", "terminations": ["Ir, with Sb at 0.42 Å and 2 La at 1.13 Å beneath it as cut", "Sb, with Sb at 0.79 Å and Ir at 0.98 Å beneath it as cut"]}, "method": {"name": "r²SCAN on a slab", "program": "dft", "known_error": "In our r²SCAN tests, work functions were 0.2 eV too low on average and up to 0.7 (37 faces of 16 crystals), and five elements' mean surface energies within 21% of measurement; compounds' are untested."}, "notes": ["The surface stress is rough: in our test on one face of a metal, it went from 0.8 to 1.9 N/m with the mesh and the thickness.", "The slab's two sides differ, so its energy and stress are their means, and any pair of numbers is in the order of the terminations.", "The slab is bare and stoichiometric. A learned potential (PET-OMat) chose its cut and starting positions, from which r²SCAN relaxed it, with its middle held. A reconstruction may have been missed, and no other thickness was tried.", "The values leave out spin–orbit coupling."], "values": {"mean_surface_energy_J_per_m2": 0.86, "work_function_eV": [3.99, 4.62], "mean_tensile_surface_stress_averaged_over_directions_N_per_m": 1.5, "outer_atoms_move_out_from_slab_middle_A": [{"Ir": -0.34}, {"Sb": -0.03}]}, "structure": {"cell": {"a": 16.373, "b": 4.622, "c": 11.043}, "sites": [["La", "4c", 0.005, 0.25, 0.2483], ["La", "4c", 0.2497, 0.25, 0.0868], ["Ir", "4c", 0.0565, 0.25, 0.9657], ["Ir", "4c", 0.0916, 0.25, 0.5562], ["Ir", "4c", 0.3193, 0.25, 0.7773], ["Sb", "4c", 0.1517, 0.25, 0.7746], ["Sb", "4c", 0.2066, 0.25, 0.3846], ["Sb", "4c", 0.3963, 0.25, 0.5624], ["Sb", "4c", 0.4319, 0.25, 0.9493]], "relaxed_in": "r²SCAN", "starting_structure": "a calculated one from the Materials Project", "slab": {"atoms": 36, "thickness_A": 16.4, "surface_cell": {"a": 4.62, "b": 11.04, "gamma": 90.0}}}, "ground_state": {"method": "r²SCAN", "program": "dft", "energy_above_hull_meV_per_atom": 0, "magnetic_order": "none"}, "notes_on_the_results": {"notes": ["The cut breaks 13.7 La–Sb (3.34 to 3.80 Å), 9.8 La–Ir (3.43 to 3.70 Å) and 7.8 Ir–Sb (2.65 to 2.74 Å) bonds per nm², for the two new faces together.", "Another cut of this face gives 0.94 J/m²."]}, "run_times": {"this_property": ["The learned potential PET-OMat, first guess at the structure, which DFT may not use (36 atoms): 14 s on 4 vCPUs (AMD EPYC).", "The learned potential PET-OMat, screening and relaxations of candidate slabs, 3 runs (at most 112 atoms): from 2.0 min (1 face) to 13 min (12 faces) on 16 vCPUs (AMD EPYC), summing to 17 min.", "r²SCAN relaxation in a fixed cell, 6 runs (cell with vacuum): from 66 s (36 atoms, 24 k-points, 7 steps) to 10 min (72 atoms, 16 k-points, 8 steps) on 16 vCPUs, summing to 22 min.", "r²SCAN single point, 9 runs: from 1.7 min (36 atoms, 60 k-points, cell with vacuum) to 5.2 min (72 atoms, 36 k-points, cell with vacuum) on 16 vCPUs (Intel Xeon), summing to 26 min.", "Together these used 17 vCPU-hours.", "These runs were for 6 cuts of its faces together."]}}